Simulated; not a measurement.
{"formula": "CdMnCr4Se8", "space_group": "F-43m", "property": "electric field gradients and quadrupole couplings", "method": {"name": "r²SCAN", "program": "dft", "known_error": "In our tests on 74 crystals, none a known magnet or with a U, 83 quadrupole couplings lay typically 10% from the measured ones, but small ones can be far off, and in four salts with nearly degenerate d orbitals Fe's Mössbauer splittings were mostly 1.6 to 3 times too large."}, "notes": ["The gradients are for atoms at rest. Vzz is the tensor's principal value of largest size. A coupling is the size of eQVzz/h, for the isotope's tabulated quadrupole moment Q (Stone, IAEA, INDC(NDS)-0833, 2021). A site's number counts its element's sites in the structure's order.", "The gradients are those of the magnetic state, whose order, uneven filling of the orbitals or slight distortion can give a site a gradient or an asymmetry that the structure's symmetry forbids. Where it makes a site's atoms differ, the largest is given. An NQR line leaves out the hyperfine field of that order, which would split it.", "The remaining notes are on the crystal's structure and ground state.", "r²SCAN can choose the wrong magnetic order, or give one to a crystal that really has none."], "caution": "The crystal's structure or ground state is in some doubt; see the notes after the results.", "structure": {"cell": {"a": 10.737}, "sites": [["Cd", "4a", 0, 0, 0], ["Mn", "4c", 0.25, 0.25, 0.25], ["Cr", "16e", 0.6248, 0.6248, 0.6248], ["Se", "16e", 0.3859, 0.3859, 0.3859], ["Se", "16e", 0.8605, 0.8605, 0.8605]], "relaxed_in": "r²SCAN", "starting_structure": "a calculated one from the Materials Project"}, "values": {"sites": {"Cd": {"Vzz_1e21_V_per_m2": 0.0}, "Mn": {"Vzz_1e21_V_per_m2": 0.0}, "Cr": {"Vzz_1e21_V_per_m2": -1.02, "asymmetry": 0.0, "Vzz_axis": "along ⟨111⟩", "isotope": "53Cr", "quadrupole_coupling_size_MHz": 3.71, "highest_NQR_line_MHz": 1.85}, "Se1": {"Vzz_1e21_V_per_m2": 1.95, "asymmetry": 0.0}, "Se2": {"Vzz_1e21_V_per_m2": 5.4, "asymmetry": 0.0}}}, "ground_state": {"method": "r²SCAN", "program": "dft", "energy_above_hull_meV_per_atom": 2, "magnetic_order": "ferromagnetic"}, "notes_on_the_results": {"notes": ["Among the atoms of Cr, Vzz lies along 4 different directions.", "By Löwdin's projections, Cr's d orbitals hold 4.69 electrons, and dxy + dx²−y² − (dxz + dyz)/2 − dz² is −0.01, with z along the axis of Vzz. These counts move charge from anions to cations, so they compare only between sites with like neighbours, and to about 0.03 electron. A positive imbalance makes Vzz more positive, but uneven p orbitals, which aren't counted, often outweigh it.", "The remaining notes are on the crystal's structure and ground state.", "The gap depends on the magnetic order: on the k-points of the final runs in r²SCAN, an order with opposed spins at +16.3 meV per Mn or Cr atom has a gap about 0.4 eV wider than the given order's.", "Without a U, the gap in r²SCAN of a compound with moments on an open d shell can be several times too narrow."]}, "run_times": {"this_property": ["r²SCAN single point with electric field gradients (14 atoms, 128 k-points, spin-polarised): 93 s on 4 vCPUs (Intel Xeon).", "r²SCAN single point (14 atoms, 128 k-points, spin-polarised): 1.9 min on 4 vCPUs (Intel Xeon).", "Together these used 14 vCPU-minutes."]}}